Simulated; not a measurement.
{"series": "Responses to fields and strains: Hf0.5Zr0.5O2 with 1 Sr on cation sites and 1 anion vacancy, in a cell of 32 formula units, as a (001) film", "what_changes": "the strain", "about": "These values are gathered from the members' own records, and the series may have further members that aren't given here. A pair of members is compared in the methods that have both. The methods disagree on it if two put it in opposite orders, each by more than any stated margin, and it's otherwise too close to tell if one is within that margin. Signs are counted likewise. A percentage is null where the mean size is within the margin. Agreement between methods doesn't show that they're right.", "quantities": [{"quantity": "the polar phase's static permittivity normal to the film", "methods_and_checks": ["DFT, for one domain at 0 K, from structures that the learned potential PET-MAD proposed. Each functional has its own relaxations. Against measurements, the static permittivity of stress-free cells in r²SCAN+rVV10 had errors of −31 to +145% (8 values) in HfO2 and its alloys and −11 to +27% (6 values) in ZrO2 and its alloys."], "members": [{"member": "-3%", "r²SCAN+rVV10": 24.3, "r²SCAN": 24.5, "PBEsol": 25.1, "LDA": 24.4}, {"member": "-2%", "r²SCAN+rVV10": 24.1, "r²SCAN": 24.5, "PBEsol": 24.9, "LDA": 24.0}, {"member": "-1%", "r²SCAN+rVV10": 24.3, "r²SCAN": 24.9, "PBEsol": 25.1, "LDA": 24.0}, {"member": "0%", "r²SCAN+rVV10": 24.8, "r²SCAN": 25.5, "PBEsol": 25.6, "LDA": 24.2}, {"member": "1%", "r²SCAN+rVV10": 25.6, "r²SCAN": 26.6, "PBEsol": 26.5, "LDA": 24.7}, {"member": "2%", "r²SCAN+rVV10": 26.9, "r²SCAN": 28.4, "PBEsol": 27.9, "LDA": 25.7}, {"member": "3%", "r²SCAN+rVV10": 29.3, "PBEsol": 30.7, "LDA": 27.2}], "agreement": {"margin": 0.3, "all methods": {"on_each_member's_sign": {"agree": 7, "disagree": 0}, "on_each_pair's_order": {"agree": 14, "disagree": 1, "too_close_to_tell": 6}}, "PBEsol against r²SCAN+rVV10": {"on_each_member's_sign": {"agree": 7, "disagree": 0}, "on_each_pair's_order": {"agree": 18, "disagree": 0, "too_close_to_tell": 3}, "mean_difference": 0.929, "mean_absolute_difference_as_percent_of_the_mean_size": 3.6, "mean_absolute_difference_in_changes_between_members_as_percent_of_their_mean_size": 10.4}, "LDA against r²SCAN+rVV10": {"on_each_member's_sign": {"agree": 7, "disagree": 0}, "on_each_pair's_order": {"agree": 14, "disagree": 0, "too_close_to_tell": 7}, "mean_difference": -0.729, "mean_absolute_difference_as_percent_of_the_mean_size": 3.0, "mean_absolute_difference_in_changes_between_members_as_percent_of_their_mean_size": 42.5}, "r²SCAN against r²SCAN+rVV10": {"on_each_member's_sign": {"agree": 6, "disagree": 0}, "on_each_pair's_order": {"agree": 12, "disagree": 0, "too_close_to_tell": 3}, "mean_difference": 0.733, "mean_absolute_difference_as_percent_of_the_mean_size": 2.9, "mean_absolute_difference_in_changes_between_members_as_percent_of_their_mean_size": 45.7}}}, {"quantity": "the polar phase's e33, in C/m²", "methods_and_checks": ["DFT, for one domain at 0 K, from structures that the learned potential PET-MAD proposed. Each functional has its own relaxations. Signs are for an axis along the polarisation, as counted from the fluorite structure. This quantity wasn't checked against measurements in HfO2 or ZrO2."], "members": [{"member": "-3%", "r²SCAN+rVV10": -0.69, "r²SCAN": -0.43, "PBEsol": -0.58, "LDA": -0.91}, {"member": "-2%", "r²SCAN+rVV10": -0.97, "r²SCAN": -0.74, "PBEsol": -0.86, "LDA": -1.16}, {"member": "-1%", "r²SCAN+rVV10": -1.23, "r²SCAN": -1.03, "PBEsol": -1.13, "LDA": -1.38}, {"member": "0%", "r²SCAN+rVV10": -1.49, "r²SCAN": -1.32, "PBEsol": -1.39, "LDA": -1.6}, {"member": "1%", "r²SCAN+rVV10": -1.77, "r²SCAN": -1.66, "PBEsol": -1.67, "LDA": -1.84}, {"member": "2%", "r²SCAN+rVV10": -2.1, "r²SCAN": -2.11, "PBEsol": -2.01, "LDA": -2.1}, {"member": "3%", "r²SCAN+rVV10": -2.65, "PBEsol": -2.6, "LDA": -2.42}], "agreement": {"margin": 0.015, "all methods": {"on_each_member's_sign": {"agree": 7, "disagree": 0}, "on_each_pair's_order": {"agree": 21, "disagree": 0}}, "PBEsol against r²SCAN+rVV10": {"on_each_member's_sign": {"agree": 7, "disagree": 0}, "on_each_pair's_order": {"agree": 21, "disagree": 0}, "mean_difference": 0.0943, "mean_absolute_difference_as_percent_of_the_mean_size": 6.1, "mean_absolute_difference_in_changes_between_members_as_percent_of_their_mean_size": 2.5}, "LDA against r²SCAN+rVV10": {"on_each_member's_sign": {"agree": 7, "disagree": 0}, "on_each_pair's_order": {"agree": 21, "disagree": 0}, "mean_difference": -0.0729, "mean_absolute_difference_as_percent_of_the_mean_size": 8.9, "mean_absolute_difference_in_changes_between_members_as_percent_of_their_mean_size": 20.9}, "r²SCAN against r²SCAN+rVV10": {"on_each_member's_sign": {"agree": 6, "disagree": 0}, "on_each_pair's_order": {"agree": 15, "disagree": 0}, "mean_difference": 0.16, "mean_absolute_difference_as_percent_of_the_mean_size": 11.9, "mean_absolute_difference_in_changes_between_members_as_percent_of_their_mean_size": 17.9}}}, {"quantity": "the polar phase's d33 with its plane clamped, in pm/V", "methods_and_checks": ["DFT, for one domain at 0 K, from structures that the learned potential PET-MAD proposed. Each functional has its own relaxations. Signs are for an axis along the polarisation, as counted from the fluorite structure. This quantity wasn't checked against measurements in HfO2 or ZrO2."], "members": [{"member": "-3%", "r²SCAN+rVV10": -1.71, "r²SCAN": -1.07, "PBEsol": -1.49, "LDA": -2.24}, {"member": "-2%", "r²SCAN+rVV10": -2.46, "r²SCAN": -1.85, "PBEsol": -2.25, "LDA": -2.9}, {"member": "-1%", "r²SCAN+rVV10": -3.2, "r²SCAN": -2.65, "PBEsol": -3.03, "LDA": -3.58}, {"member": "0%", "r²SCAN+rVV10": -4.02, "r²SCAN": -3.54, "PBEsol": -3.87, "LDA": -4.33}, {"member": "1%", "r²SCAN+rVV10": -4.97, "r²SCAN": -4.62, "PBEsol": -4.87, "LDA": -5.19}, {"member": "2%", "r²SCAN+rVV10": -6.19, "r²SCAN": -6.28, "PBEsol": -6.16, "LDA": -6.23}, {"member": "3%", "note": "Its own record lists a doubt. The polar phase's softest strain has a modulus of 37 GPa in r²SCAN+rVV10, 33 GPa in PBEsol and 56 GPa in LDA, so the constants d that involve it are uncertain.", "r²SCAN+rVV10": -8.98, "PBEsol": -9.39, "LDA": -7.64}], "agreement": {"margin": 0.05, "all methods": {"on_each_member's_sign": {"agree": 7, "disagree": 0}, "on_each_pair's_order": {"agree": 21, "disagree": 0}}, "PBEsol against r²SCAN+rVV10": {"on_each_member's_sign": {"agree": 7, "disagree": 0}, "on_each_pair's_order": {"agree": 21, "disagree": 0}, "mean_difference": 0.0671, "mean_absolute_difference_as_percent_of_the_mean_size": 4.1, "mean_absolute_difference_in_changes_between_members_as_percent_of_their_mean_size": 7.5}, "LDA against r²SCAN+rVV10": {"on_each_member's_sign": {"agree": 7, "disagree": 0}, "on_each_pair's_order": {"agree": 21, "disagree": 0}, "mean_difference": -0.0829, "mean_absolute_difference_as_percent_of_the_mean_size": 10.3, "mean_absolute_difference_in_changes_between_members_as_percent_of_their_mean_size": 21.2}, "r²SCAN against r²SCAN+rVV10": {"on_each_member's_sign": {"agree": 6, "disagree": 0}, "on_each_pair's_order": {"agree": 15, "disagree": 0}, "mean_difference": 0.423, "mean_absolute_difference_as_percent_of_the_mean_size": 12.1, "mean_absolute_difference_in_changes_between_members_as_percent_of_their_mean_size": 14.6}}}, {"quantity": "the tetragonal phase's static permittivity normal to the film, with its fourfold axis along the film's normal", "methods_and_checks": ["DFT, for one domain at 0 K, from structures that the learned potential PET-MAD proposed. Each functional has its own relaxations. Against measurements, the static permittivity of stress-free cells in r²SCAN+rVV10 had errors of −31 to +145% (8 values) in HfO2 and its alloys and −11 to +27% (6 values) in ZrO2 and its alloys."], "members": [{"member": "-3%", "note": "In r²SCAN the tetragonal cell has distorted with the cell's own period, and only 55% of the Hf and Zr that could have eight bonds keep them. That can halve its permittivity. The other methods are in a less distorted form. The tetragonal phase's atoms moved further after its cell was relaxed, which leaves a stress of 1.0 GPa in r²SCAN.", "r²SCAN+rVV10": 20.3, "r²SCAN": 21.1, "PBEsol": 21.3, "LDA": 21.0}, {"member": "-2%", "note": "In r²SCAN the tetragonal cell has distorted with the cell's own period, and only 48% of the Hf and Zr that could have eight bonds keep them. That can halve its permittivity. The other methods are in a less distorted form. The tetragonal phase's ions don't respond linearly to fields of ±1 MV/cm in r²SCAN+rVV10, so its linear values may hold only for much smaller ones.", "r²SCAN+rVV10": 21.8, "r²SCAN": 21.6, "PBEsol": 22.7, "LDA": 21.6}], "agreement": {"margin": 0.2, "all methods": {"on_each_member's_sign": {"agree": 2, "disagree": 0}, "on_each_pair's_order": {"agree": 1, "disagree": 0}}, "r²SCAN against r²SCAN+rVV10": {"on_each_member's_sign": {"agree": 2, "disagree": 0}, "on_each_pair's_order": {"agree": 1, "disagree": 0}, "mean_difference": 0.3, "mean_absolute_difference_as_percent_of_the_mean_size": 2.4, "mean_absolute_difference_in_changes_between_members_as_percent_of_their_mean_size": 66.7}, "PBEsol against r²SCAN+rVV10": {"on_each_member's_sign": {"agree": 2, "disagree": 0}, "on_each_pair's_order": {"agree": 1, "disagree": 0}, "mean_difference": 0.95, "mean_absolute_difference_as_percent_of_the_mean_size": 4.5, "mean_absolute_difference_in_changes_between_members_as_percent_of_their_mean_size": 6.7}, "LDA against r²SCAN+rVV10": {"on_each_member's_sign": {"agree": 2, "disagree": 0}, "on_each_pair's_order": {"agree": 1, "disagree": 0}, "mean_difference": 0.25, "mean_absolute_difference_as_percent_of_the_mean_size": 2.1, "mean_absolute_difference_in_changes_between_members_as_percent_of_their_mean_size": 60.0}}}, {"quantity": "the monoclinic phase's static permittivity normal to the film, with its long axis (when stress-free) along the film's normal and its twofold axis in the film's plane", "methods_and_checks": ["DFT, for one domain at 0 K, from structures that the learned potential PET-MAD proposed. Each functional has its own relaxations. Against measurements, the static permittivity of stress-free cells in r²SCAN+rVV10 had errors of −31 to +145% (8 values) in HfO2 and its alloys and −11 to +27% (6 values) in ZrO2 and its alloys."], "members": [{"member": "-3%", "r²SCAN+rVV10": 15.5, "r²SCAN": 15.7, "PBEsol": 16.0, "LDA": 15.3}, {"member": "-2%", "r²SCAN+rVV10": 15.5, "r²SCAN": 15.7, "PBEsol": 16.0, "LDA": 15.2}, {"member": "-1%", "r²SCAN+rVV10": 15.6, "r²SCAN": 15.9, "PBEsol": 16.2, "LDA": 15.3}, {"member": "0%", "r²SCAN+rVV10": 15.8, "r²SCAN": 16.2, "PBEsol": 16.4, "LDA": 15.5}, {"member": "1%", "r²SCAN+rVV10": 16.1, "r²SCAN": 16.7, "PBEsol": 16.9, "LDA": 15.8}], "agreement": {"margin": 0.2, "all methods": {"on_each_member's_sign": {"agree": 5, "disagree": 0}, "on_each_pair's_order": {"agree": 5, "disagree": 0, "too_close_to_tell": 5}}, "r²SCAN against r²SCAN+rVV10": {"on_each_member's_sign": {"agree": 5, "disagree": 0}, "on_each_pair's_order": {"agree": 6, "disagree": 0, "too_close_to_tell": 4}, "mean_difference": 0.34, "mean_absolute_difference_as_percent_of_the_mean_size": 2.2, "mean_absolute_difference_in_changes_between_members_as_percent_of_their_mean_size": 66.7}, "PBEsol against r²SCAN+rVV10": {"on_each_member's_sign": {"agree": 5, "disagree": 0}, "on_each_pair's_order": {"agree": 6, "disagree": 0, "too_close_to_tell": 4}, "mean_difference": 0.6, "mean_absolute_difference_as_percent_of_the_mean_size": 3.8, "mean_absolute_difference_in_changes_between_members_as_percent_of_their_mean_size": 46.7}, "LDA against r²SCAN+rVV10": {"on_each_member's_sign": {"agree": 5, "disagree": 0}, "on_each_pair's_order": {"agree": 5, "disagree": 0, "too_close_to_tell": 5}, "mean_difference": -0.28, "mean_absolute_difference_as_percent_of_the_mean_size": 1.8, "mean_absolute_difference_in_changes_between_members_as_percent_of_their_mean_size": 13.3}}}, {"quantity": "the tetragonal phase's static permittivity normal to the film, with its fourfold axis in the film's plane", "methods_and_checks": ["DFT, for one domain at 0 K, from structures that the learned potential PET-MAD proposed. Each functional has its own relaxations. Against measurements, the static permittivity of stress-free cells in r²SCAN+rVV10 had errors of −31 to +145% (8 values) in HfO2 and its alloys and −11 to +27% (6 values) in ZrO2 and its alloys."], "members": [{"member": "-1%", "note": "In r²SCAN the tetragonal cell has distorted with the cell's own period, and only 52% of the Hf and Zr that could have eight bonds keep them. That can halve its permittivity. The other methods are in a less distorted form. The tetragonal phase's ions don't respond linearly to fields of ±1 MV/cm in r²SCAN+rVV10, so its linear values may hold only for much smaller ones.", "r²SCAN+rVV10": 85.1, "r²SCAN": 66.6, "PBEsol": 89.7, "LDA": 58.1}, {"member": "0%", "note": "In every method the tetragonal cell has distorted with the cell's own period, and only 33 to 37% of the Hf and Zr that could have eight bonds keep them. That can halve its permittivity.", "r²SCAN+rVV10": 45.0, "r²SCAN": 46.8, "PBEsol": 43.2, "LDA": 39.8}, {"member": "1%", "note": "In every method the tetragonal cell has distorted with the cell's own period, and only 26 to 33% of the Hf and Zr that could have eight bonds keep them. That can halve its permittivity.", "r²SCAN+rVV10": 51.1, "LDA": 42.1}], "agreement": {"margin": 0.6, "all methods": {"on_each_member's_sign": {"agree": 3, "disagree": 0}, "on_each_pair's_order": {"agree": 3, "disagree": 0}}, "LDA against r²SCAN+rVV10": {"on_each_member's_sign": {"agree": 3, "disagree": 0}, "on_each_pair's_order": {"agree": 3, "disagree": 0}, "mean_difference": -13.7, "mean_absolute_difference_as_percent_of_the_mean_size": 22.7, "mean_absolute_difference_in_changes_between_members_as_percent_of_their_mean_size": 54.4}, "r²SCAN against r²SCAN+rVV10": {"on_each_member's_sign": {"agree": 2, "disagree": 0}, "on_each_pair's_order": {"agree": 1, "disagree": 0}, "mean_difference": -8.35, "mean_absolute_difference_as_percent_of_the_mean_size": 15.6, "mean_absolute_difference_in_changes_between_members_as_percent_of_their_mean_size": 50.6}, "PBEsol against r²SCAN+rVV10": {"on_each_member's_sign": {"agree": 2, "disagree": 0}, "on_each_pair's_order": {"agree": 1, "disagree": 0}, "mean_difference": 1.4, "mean_absolute_difference_as_percent_of_the_mean_size": 4.9, "mean_absolute_difference_in_changes_between_members_as_percent_of_their_mean_size": 16.0}}}, {"quantity": "the monoclinic phase's static permittivity normal to the film, with its long axis (when stress-free) in the film's plane and its twofold axis in the film's plane", "methods_and_checks": ["DFT, for one domain at 0 K, from structures that the learned potential PET-MAD proposed. Each functional has its own relaxations. Against measurements, the static permittivity of stress-free cells in r²SCAN+rVV10 had errors of −31 to +145% (8 values) in HfO2 and its alloys and −11 to +27% (6 values) in ZrO2 and its alloys."], "members": [{"member": "2%", "r²SCAN+rVV10": 20.9, "r²SCAN": 21.3, "PBEsol": 22.0, "LDA": 20.8}, {"member": "3%", "r²SCAN+rVV10": 20.9, "r²SCAN": 21.3, "PBEsol": 21.9, "LDA": 20.7}], "agreement": {"margin": 0.2, "all methods": {"on_each_member's_sign": {"agree": 2, "disagree": 0}, "on_each_pair's_order": {"agree": 0, "disagree": 0, "too_close_to_tell": 1}}, "r²SCAN against r²SCAN+rVV10": {"on_each_member's_sign": {"agree": 2, "disagree": 0}, "on_each_pair's_order": {"agree": 0, "disagree": 0, "too_close_to_tell": 1}, "mean_difference": 0.4, "mean_absolute_difference_as_percent_of_the_mean_size": 1.9, "mean_absolute_difference_in_changes_between_members_as_percent_of_their_mean_size": null}, "PBEsol against r²SCAN+rVV10": {"on_each_member's_sign": {"agree": 2, "disagree": 0}, "on_each_pair's_order": {"agree": 0, "disagree": 0, "too_close_to_tell": 1}, "mean_difference": 1.05, "mean_absolute_difference_as_percent_of_the_mean_size": 5.0, "mean_absolute_difference_in_changes_between_members_as_percent_of_their_mean_size": null}, "LDA against r²SCAN+rVV10": {"on_each_member's_sign": {"agree": 2, "disagree": 0}, "on_each_pair's_order": {"agree": 0, "disagree": 0, "too_close_to_tell": 1}, "mean_difference": -0.15, "mean_absolute_difference_as_percent_of_the_mean_size": 0.7, "mean_absolute_difference_in_changes_between_members_as_percent_of_their_mean_size": null}}}]}